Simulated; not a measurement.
{"formula": "Cs2Mo3O9(TeO3)", "space_group": "P6_3", "property": "effective masses", "method": {"name": "r²SCAN without spin–orbit coupling or phonons, as the bare bands' conductivity masses, averaged over each edge's carriers at 300 K", "program": "The DFT code and BoltzTraP2 26.3.1"}, "notes": ["A carrier's mass is the harmonic mean over directions.", "The distance to the next band is the least at one k-point, among the states within 0.1 eV of the edge.", "A density-of-states mass gives the effective density of states at 300 K, and can lie under the conductivity mass where a band isn't parabolic.", "Spin–orbit coupling on its heavy atoms can change the masses markedly.", "Values are capped at 50 mₑ. A heavier mass is only rough, and the interpolation's noise can make it far too light.", "Coordinates of k are in the reciprocal axes of the conventional cell.", "The remaining notes are on the crystal's structure and ground state.", "In a wide-gap oxide of Ti, V, Nb, Ta, Mo or W, the gap in r²SCAN is typically 0 to 15% below the measured edge of absorption, by our tests."], "caution": "Some of these results are doubtful; see the notes after them.", "values": {"electron_mass_mₑ": 3.4, "electron_masses_by_direction_mₑ": {"in the ab plane": 2.3, "along c": "over 50"}, "electron_density_of_states_mass_mₑ": 6.4, "effective_density_of_conduction_states_at_300_K_per_cm3": 4e+20, "conduction_bottom_at": "near k = (0, 0, 0.25)", "distance_to_the_next_conduction_band_eV": 0.0, "hole_mass_mₑ": 15, "hole_masses_by_direction_mₑ": {"in the ab plane": 30, "along c": 7.4}, "hole_density_of_states_mass_mₑ": 11, "effective_density_of_valence_states_at_300_K_per_cm3": 9.1e+20, "valence_top_at": "K", "distance_to_the_next_valence_band_eV": 0.0}, "structure": {"cell": {"a": 7.426, "c": 12.295}, "sites": [["Cs", "2b", "1/3", "2/3", 0], ["Cs", "2b", "1/3", "2/3", 0.3637], ["Mo", "6c", 0.1349, 0.3388, 0.6636], ["Te", "2a", 0, 0, 0.4276], ["O", "6c", 0.0894, 0.5452, 0.6251], ["O", "6c", 0.1159, 0.8579, 0.4999], ["O", "6c", 0.1236, 0.8737, 0.1749], ["O", "6c", 0.1853, 0.796, 0.7991]], "relaxed_in": "r²SCAN", "starting_structure": "a measured one from the Crystallography Open Database"}, "ground_state": {"method": "r²SCAN", "program": "dft", "energy_above_hull_meV_per_atom": 0, "magnetic_order": "none"}, "notes_on_the_results": {"notes": ["Electrons, whose edge lies at a point near k = (0, 0, 0.25): 2.28 mₑ in the ab plane and 100 along c, with a harmonic mean of 3.38. Their density-of-states mass, with all bands and valleys, is 6.35 mₑ. At the edge's own wavevector, the next band lies 0.01 eV higher. Among the states within 0.1 eV of the edge, that vertical distance falls to zero.", "HSE06 puts the conduction bottom at Γ, so the electrons' masses may differ from these.", "HSE06 puts the valence top at Γ, so the holes' masses may differ from these."], "on_the_method": {"known_error": "We have no test on bands as narrow as its electrons' and holes', whose masses depend strongly on the functional, and whose real carriers often hop as small polarons."}}, "run_times": {"this_property": ["r²SCAN single point with band energies, 5 runs (36 atoms, 18 k-points): from 19 s (bands at 24 k-points) to 3.4 min (bands at 320 k-points) on 16 vCPUs (AMD EPYC), summing to 8.2 min.", "r²SCAN single point with band energies (36 atoms, 18 k-points, bands at 1 k-point): 25 s on 4 vCPUs (AMD EPYC).", "BoltzTraP2, band interpolation and Boltzmann transport (36 atoms, 12 bands, 125 irreducible k-points): 6 s on 4 vCPUs (AMD EPYC).", "Together these used 2.2 vCPU-hours."]}}